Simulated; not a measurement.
{"formula": "RaSb2Cl12", "space_group": "P1", "property": "Mössbauer parameters", "of": {"nucleus": "121Sb"}, "method": {"name": "r²SCAN+rVV10", "program": "dft", "known_error": "In our tests its isomer shifts missed 16 measured ones by 0.5 mm/s on average, and its quadrupole couplings missed 83 measured ones of various elements, three of them Sb's, by 10% in the median."}, "notes": ["The parameters are for atoms at rest. Velocities are for the γ ray of 37.13 keV. The coupling is eQVzz, for the ground level's tabulated quadrupole moment Q of −543 mb (Stone, IAEA, INDC(NDS)-0833, 2021). A site's number counts its element's sites in the structure's order.", "The isomer shift is against InSb, from the density at the nucleus by a straight line that is fitted to the measured shifts of 16 sites. In our tests that line put InSb itself at +0.47 mm/s, and not at zero. How well it ranks similar crystals hasn't been tested.", "Spin–orbit coupling is left out, which can move the gradients at and beside Sb. In our tests it moved some heavy elements' by next to nothing, and Bi's in Bi₂Se₃ by over half.", "The remaining notes are on the crystal's structure and ground state.", "Nearly all the compounds of Ra from which the hull is built are copies of like elements' compounds, so a missing competing phase is likelier than usual.", "The gap of a halide in r²SCAN+rVV10 is typically 25 to 35% too narrow, by our tests."], "caution": "The crystal's structure or ground state is in some doubt; see the notes after the results.", "structure": {"cell": {"a": 6.176, "b": 6.619, "c": 12.187, "alpha": 78.87, "beta": 75.47, "gamma": 62.24}, "sites": [["Ra", "1a", 0, 0, 0], ["Sb", "1a", 0.7122, 0.5681, 0.2588], ["Sb", "1a", 0.6754, 0.6632, 0.7423], ["Cl", "1a", 0.0776, 0.4397, 0.7901], ["Cl", "1a", -0.0837, 0.7888, 0.2755], ["Cl", "1a", 0.2486, 0.8893, 0.7236], ["Cl", "1a", 0.4625, 0.9072, 0.1418], ["Cl", "1a", 0.5157, 0.4954, 0.9261], ["Cl", "1a", 0.5299, 0.3569, 0.211], ["Cl", "1a", 0.605, 0.9635, 0.8577], ["Cl", "1a", 0.4076, 0.6978, 0.4195], ["Cl", "1a", 0.7157, 0.368, 0.6498], ["Cl", "1a", 0.8143, 0.8503, 0.5787], ["Cl", "1a", 0.9829, 0.2452, 0.3556], ["Cl", "1a", 1.0099, 0.4625, 0.0764]], "relaxed_in": "r²SCAN+rVV10", "starting_structure": "a guess, made by putting other elements into another crystal's structure, with its cell estimated from like compounds, by learned potentials and a fit to DFT's volumes"}, "values": {"sites": {"Sb1": {"isomer_shift_mm_per_s": 4.55, "quadrupole_coupling_mm_per_s": -0.81, "Vzz_1e21_V_per_m2": 1.84, "asymmetry": 0.63, "Vzz_axis": "at 46° to its shortest bond (to Cl)"}, "Sb2": {"isomer_shift_mm_per_s": 4.55, "quadrupole_coupling_mm_per_s": -0.91, "Vzz_1e21_V_per_m2": 2.08, "asymmetry": 0.73, "Vzz_axis": "at 37° to its shortest bond (to Cl)"}}, "mean_isomer_shift_mm_per_s": 4.55}, "ground_state": {"method": "r²SCAN+rVV10", "program": "dft", "energy_above_hull_meV_per_atom": 0, "magnetic_order": "none"}, "notes_on_the_results": {"notes": ["By Löwdin's projections, Sb1's valence shell holds 1.27 s and 2.16 p electrons, of which the p orbital along the axis of Vzz holds 0.72 electrons, and the two across it 0.72 each on average; Sb2's valence shell holds 1.27 s and 2.16 p electrons, of which the p orbital along the axis of Vzz holds 0.72 electrons, and the two across it 0.72 each on average. These counts move charge from anions to cations, so they compare only between sites with like neighbours, and to about 0.03 electron. In our tests an imbalance of under 0.2 electron followed the gradient poorly. In a few test crystals an s electron was worth about −19 mm/s of shift, and a p electron +1.", "The remaining notes are on the crystal's structure and ground state.", "The crystal's relaxation moved far from the starting structure."]}, "run_times": {"this_property": ["r²SCAN+rVV10 single point with electric field gradients (15 atoms, 108 k-points): 53 s on 16 vCPUs (Intel Xeon).", "r²SCAN+rVV10 single point (15 atoms, 108 k-points): 77 s on 16 vCPUs (Intel Xeon).", "Together these used 35 vCPU-minutes."]}}